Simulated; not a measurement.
{"formula": "Zr3Au2Ga4", "space_group": "C2/m", "property": "plasma frequency and Fermi velocity", "method": {"name": "r²SCAN", "program": "The DFT code and BoltzTraP2 26.3.1", "known_error": "In our tests on 28 metals, its plasma frequencies missed the measured ones by 13% in the median and were mostly too high, most of all in the magnets Fe and FeSn, at 1.7 and 2.6 times the measured."}, "notes": ["BoltzTraP2 interpolated the bands from 988 irreducible k-points. The sums over the Fermi surface are at 300 K, without spin–orbit coupling. The plasma frequency is Drude's, unscreened. All electrons are taken to have one mean free path λ, which isn't calculated. Correlations that make electrons heavier are left out."], "structure": {"cell": {"a": 10, "b": 4.369, "c": 8.238, "beta": 115.41}, "sites": [["Zr", "2a", 0, 0, 0], ["Zr", "4i", 0.3443, 0, 0.3232], ["Au", "4i", 0.3653, 0, 0.7028], ["Ga", "4i", 0.0684, 0, 0.4013], ["Ga", "4i", 0.2775, 0, 0.9468]], "relaxed_in": "r²SCAN", "starting_structure": "a calculated one from the Alexandria database"}, "values": {"plasma_frequency_eV": 3.31, "rms_fermi_velocity_1e5_m_per_s": 4.1, "resistivity_times_mean_free_path_1e-16_ohm_m2": 19.5, "lowest_plasma_frequency_eV": 2.89, "highest_plasma_frequency_eV": 4.01, "resistivity_times_mean_free_path_along_best_axis_1e-16_ohm_m2": 14.6, "resistivity_times_mean_free_path_along_worst_axis_1e-16_ohm_m2": 23.4}, "ground_state": {"method": "r²SCAN", "program": "dft", "energy_above_hull_meV_per_atom": 46, "magnetic_order": "none"}, "notes_on_the_results": {"notes": ["The plasma frequency is 4.01 eV at 2° from [101], 2.91 at 14° from [10−1] and 2.89 along b, with a root mean square of 3.31. On their own k-mesh, these sums have 0.45 states per eV and atom at the Fermi level.", "The resistivity times λ is 14.6 × 10⁻¹⁶ Ω m² along [101], 23.2 along b and 23.4 at 11° from [10−1], with a harmonic mean of 19.5."]}, "run_times": {"this_property": ["r²SCAN single point with band energies, 5 runs (9 atoms, 288 k-points): from 11 s (bands at 124 k-points) to 25 s (bands at 988 k-points) on 16 vCPUs (AMD EPYC), summing to 86 s.", "BoltzTraP2, band interpolation and Boltzmann transport, 3 runs (9 atoms): from 3 s (4 bands, 124 irreducible k-points) to 6 s (5 bands, 988 irreducible k-points) on 4 vCPUs (Intel Xeon), summing to 12 s.", "Together these used 24 vCPU-minutes."]}}